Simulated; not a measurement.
{"material": "amorphous Sr₀.₈Nb₀.₂O₁.₃ on GaN", "family": "amorphous insulators on GaN and silicon carbide", "design": {"channel": "GaN", "host": "Sr", "guest": "Nb", "share": 0.2, "nitrogen": 0}, "what": "one cell of amorphous Sr₀.₈Nb₀.₂O₁.₃", "formula": "Nb8Sr32O52", "method": "Quenched from the melt with the learned potential PET-MAD, which also gave the vibrations, and relaxed with its cell in r²SCAN (our DFT code). The gap with vibrations is from one snapshot, so its difference from the gap at rest is noisy. A gap is at Γ. It passes over one filled level for every 20 anions, and up to as many empty ones that are spread over fewer than ten atoms. Our DFT code is version 0.2.0, and VASP is version 6.6.1, in our patched build r10. PET-MAD gives forces in two ways, as the gradient of its energy and by a quicker direct prediction, which needn't agree with it. This cell was quenched with the gradient, and the glasses in the method's own check against measurements with the direct forces. The optical permittivity is from r²SCAN in VASP.", "check_against_measurements": {"summary": "Barriers for holes were compared with 18 photoemission values from three groups, mostly of simple oxides on GaN. A change of insulator within one group's values was 0.63 eV off, against 1.03 eV for predicting no change, but among the metal oxides alone it was hardly better than predicting no change. Barriers for electrons failed the same check (1.6 eV off, no better than no change), and oxynitrides, the interface's own dipole and the other properties are unchecked.", "properties": {"barrier for holes": {"bar": "missed, with an error in a change of 0.63 eV, where 0.5 was allowed and predicting no change gives 1.03", "least_change_taken_as_resolved": "0.65 eV"}}, "failed": {"barrier for electrons": "an error in a change of 1.63 eV, against a bar of 0.50 and 1.60 for predicting no change"}}, "known_limit": "Against 12 measured cases on GaN and SiC, ten of this method's conduction edges were within about 0.8 eV, as often high as low. MgO's was about 3 eV too low, and that of an oxide of Al and Ti 1.5 eV too high. So a change in the barrier for electrons between insulators was no better than predicting none.", "caveats": ["By our own rule, a cell is partly crystallised if its cations' strongest Bragg peak is over half a perfect crystal's. Glassy ones have 0.15 to 0.4 of it, and some lie between.", "The hybrid's gaps of these glasses can miss those of real films by about 2 eV either way. Silica's is 9.9 eV against a measured 8.9 (Afanas'ev and Stesmans, 2000), and MgO's barriers on GaN are 2.3 eV for holes and 0.1 for electrons, against a measured 1.2 and 2.8 (Supardan and colleagues, 2019)."], "quench_ps": 13.8, "partly_crystallised": false, "density_g_cm3": 4.382, "optical_permittivity_zz": 3.396, "gap_ev": {"r2scan": 3.202, "hse06": 4.158, "dielectric_dependent_pbe0": 5.269, "dielectric_dependent_pbe0_with_vibrations": 4.95}, "cations": {"Nb": {"anions_around": 5.0, "median_bond_angstrom": 1.931}, "Sr": {"anions_around": 5.656, "median_bond_angstrom": 2.512}}, "largest_force_left_ev_angstrom": 0.042, "structure_from_learned_potential": {"lattice_angstrom": [[11.83, 0.0, 0.0], [0.0, 11.83, 0.0], [0.0, 0.0, 11.83]], "sites_fractional": [["Sr", 0.1562, 0.8665, 0.7507], ["Nb", 0.3437, 0.6389, 0.7431], ["Sr", 0.4308, 0.628, 0.0105], ["O", 0.086, 0.9658, 0.1747], ["Sr", 0.801, 0.1648, 0.0384], ["Sr", 0.557, 0.7725, 0.5829], ["O", 0.0891, 0.9891, 0.9076], ["O", 0.3397, 0.2326, 0.0852], ["Sr", 0.4348, 0.5475, 0.4175], ["Sr", 0.4144, 0.1078, 0.2186], ["Sr", 0.3519, 0.1673, 0.8964], ["Sr", 0.9525, 0.8954, 0.5151], ["O", 0.7873, 0.9537, 0.9903], ["O", 0.6315, 0.9019, 0.7149], ["Sr", 0.2137, 0.8897, 0.0278], ["Sr", 0.2565, 0.0694, 0.602], ["O", 0.3358, 0.0053, 0.7807], ["Nb", 0.0478, 0.1317, 0.8604], ["O", 0.5614, 0.025, 0.9465], ["O", 0.943, 0.834, 0.7083], ["O", 0.0948, 0.7359, 0.0469], ["O", 0.7036, 0.3076, 0.4451], ["Nb", 0.9825, 0.5667, 0.3844], ["Sr", 0.2004, 0.9467, 0.3545], ["O", 0.3187, 0.7515, 0.368], ["Sr", 0.0127, 0.2086, 0.5242], ["Nb", 0.4392, 0.8032, 0.2823], ["O", 0.5997, 0.1214, 0.532], ["O", 0.9492, 0.6226, 0.5276], ["Sr", 0.1767, 0.6454, 0.2091], ["O", 0.4107, 0.3675, 0.3355], ["Nb", 0.6459, 0.9371, 0.0612], ["Sr", 0.9274, 0.8221, 0.1226], ["O", 0.8906, 0.1614, 0.8521], ["Sr", 0.7601, 0.4994, 0.5345], ["O", 0.8202, 0.3748, 0.0791], ["O", 0.994, 0.711, 0.3036], ["Sr", 0.8129, 0.966, 0.7762], ["O", 0.3337, 0.5041, 0.8422], ["O", 0.8296, 0.0835, 0.5461], ["O", 0.3429, 0.0785, 0.405], ["O", 0.0081, 0.1598, 0.055], ["Sr", 0.8413, 0.3362, 0.2929], ["Sr", 0.4447, 0.394, 0.1343], ["O", 0.9628, 0.5002, 0.9161], ["O", 0.5035, 0.6532, 0.7836], ["O", 0.854, 0.1314, 0.233], ["O", 0.7598, 0.5392, 0.7419], ["O", 0.8615, 0.3137, 0.6112], ["Sr", 0.4356, 0.2421, 0.4913], ["O", 0.6141, 0.6183, 0.46], ["Sr", 0.1614, 0.5844, 0.9356], ["Sr", 0.947, 0.6393, 0.7309], ["O", 0.0195, 0.0492, 0.3762], ["O", 0.2806, 0.5095, 0.0986], ["O", 0.164, 0.6394, 0.7307], ["O", 0.3647, 0.902, 0.182], ["O", 0.1035, 0.2272, 0.2525], ["O", 0.0266, 0.4898, 0.16], ["Nb", 0.734, 0.2117, 0.57], ["Sr", 0.195, 0.6948, 0.5308], ["O", 0.7281, 0.8681, 0.1978], ["O", 0.5756, 0.7982, 0.017], ["Sr", 0.6989, 0.0195, 0.3424], ["Sr", 0.543, 0.0895, 0.7276], ["Nb", 0.0141, 0.1034, 0.2186], ["Sr", 0.1546, 0.3194, 0.0754], ["O", 0.8321, 0.5364, 0.3247], ["Sr", 0.2402, 0.3738, 0.7049], ["O", 0.1466, 0.8938, 0.5423], ["O", 0.567, 0.4841, 0.9752], ["O", 0.3522, 0.5388, 0.6106], ["Sr", 0.8313, 0.358, 0.8011], ["O", 0.6726, 0.2489, 0.7178], ["O", 0.3552, 0.7724, 0.6503], ["Sr", 0.697, 0.6772, 0.271], ["O", 0.3041, 0.7413, 0.888], ["O", 0.1508, 0.5583, 0.387], ["O", 0.4109, 0.2606, 0.7231], ["Sr", 0.4701, 0.8643, 0.841], ["O", 0.1547, 0.2528, 0.8756], ["Nb", 0.9045, 0.5063, 0.0638], ["O", 0.6097, 0.0612, 0.167], ["O", 0.4869, 0.6661, 0.2214], ["Sr", 0.681, 0.638, 0.9025], ["O", 0.5515, 0.8597, 0.3737], ["O", 0.0707, 0.1033, 0.7062], ["Sr", 0.5261, 0.4268, 0.7835], ["O", 0.8167, 0.6369, 0.075], ["O", 0.2125, 0.2655, 0.5408], ["Sr", 0.199, 0.3616, 0.3677], ["O", 0.9908, 0.4013, 0.4086]]}, "structure_after_r2scan": {"lattice_angstrom": [[11.689, 0.056, -0.091], [0.056, 11.905, -0.404], [-0.091, -0.404, 11.94]], "sites_fractional": [["Sr", 0.193, 0.8753, 0.741], ["Nb", 0.3478, 0.6274, 0.733], ["Sr", 0.4226, 0.6325, 0.0011], ["O", 0.0699, 0.9611, 0.1728], ["Sr", 0.798, 0.1565, 0.029], ["Sr", 0.537, 0.7939, 0.5699], ["O", 0.1484, 0.0201, 0.8939], ["O", 0.3572, 0.2399, 0.0592], ["Sr", 0.4163, 0.5529, 0.4307], ["Sr", 0.3956, 0.1212, 0.2098], ["Sr", 0.3249, 0.1548, 0.8796], ["Sr", 0.9645, 0.9659, 0.5746], ["O", 0.8147, 0.9243, 0.0249], ["O", 0.6392, 0.8986, 0.7115], ["Sr", 0.2007, 0.883, 0.0291], ["Sr", 0.2684, 0.0906, 0.5959], ["O", 0.3709, 0.9942, 0.7533], ["Nb", 0.0442, 0.1358, 0.8601], ["O", 0.6244, 0.014, 0.9482], ["O", 0.9651, 0.841, 0.7222], ["O", 0.0973, 0.7256, 0.0613], ["O", 0.6655, 0.3297, 0.4637], ["Nb", 0.9808, 0.5438, 0.3783], ["Sr", 0.1996, 0.9577, 0.3537], ["O", 0.3051, 0.7559, 0.3615], ["Sr", 0.0079, 0.2337, 0.5226], ["Nb", 0.4257, 0.803, 0.2779], ["O", 0.5959, 0.1262, 0.5371], ["O", 0.9515, 0.5952, 0.5268], ["Sr", 0.1786, 0.63, 0.2159], ["O", 0.406, 0.3711, 0.3273], ["Nb", 0.6625, 0.9271, 0.0819], ["Sr", 0.9282, 0.804, 0.1536], ["O", 0.8801, 0.1364, 0.8398], ["Sr", 0.7469, 0.5175, 0.5453], ["O", 0.8085, 0.3653, 0.0892], ["O", 0.9993, 0.6904, 0.3178], ["Sr", 0.8052, 0.9353, 0.8215], ["O", 0.3308, 0.5102, 0.842], ["O", 0.8241, 0.117, 0.5085], ["O", 0.3462, 0.0931, 0.4012], ["O", 0.0108, 0.1601, 0.0299], ["Sr", 0.8036, 0.3269, 0.3], ["Sr", 0.4489, 0.4048, 0.1275], ["O", 0.9641, 0.4814, 0.9416], ["O", 0.5013, 0.6589, 0.791], ["O", 0.8663, 0.1457, 0.2176], ["O", 0.7775, 0.5481, 0.7536], ["O", 0.8518, 0.3321, 0.6106], ["Sr", 0.4402, 0.2612, 0.492], ["O", 0.6023, 0.6309, 0.4602], ["Sr", 0.1553, 0.5844, 0.9286], ["Sr", 0.9563, 0.645, 0.7239], ["O", 0.0393, 0.0907, 0.3664], ["O", 0.2752, 0.5081, 0.0826], ["O", 0.1692, 0.6178, 0.7155], ["O", 0.3516, 0.9009, 0.1821], ["O", 0.158, 0.1983, 0.2104], ["O", 0.0243, 0.4791, 0.1804], ["Nb", 0.7224, 0.2315, 0.5691], ["Sr", 0.1603, 0.7071, 0.5187], ["O", 0.7299, 0.8628, 0.2199], ["O", 0.5784, 0.7989, 0.0273], ["Sr", 0.6803, 0.0162, 0.3608], ["Sr", 0.5562, 0.0901, 0.7291], ["Nb", 0.0254, 0.1098, 0.2103], ["Sr", 0.1614, 0.3269, 0.0638], ["O", 0.8218, 0.5259, 0.3261], ["Sr", 0.2311, 0.3794, 0.7053], ["O", 0.1531, 0.9124, 0.538], ["O", 0.5653, 0.4877, 0.9734], ["O", 0.3888, 0.5023, 0.6251], ["Sr", 0.8349, 0.3629, 0.8051], ["O", 0.6676, 0.2652, 0.7203], ["O", 0.3441, 0.7362, 0.62], ["Sr", 0.6863, 0.6721, 0.2785], ["O", 0.2995, 0.7521, 0.875], ["O", 0.155, 0.5395, 0.3914], ["O", 0.3959, 0.2473, 0.7217], ["Sr", 0.4905, 0.8639, 0.8492], ["O", 0.1323, 0.2689, 0.862], ["Nb", 0.8993, 0.4918, 0.0837], ["O", 0.6008, 0.0496, 0.1787], ["O", 0.4749, 0.6652, 0.2134], ["Sr", 0.6847, 0.6306, 0.9158], ["O", 0.5378, 0.8613, 0.3738], ["O", 0.0666, 0.1063, 0.6976], ["Sr", 0.5144, 0.4141, 0.7851], ["O", 0.8136, 0.6248, 0.0928], ["O", 0.2094, 0.2754, 0.5374], ["Sr", 0.1984, 0.3409, 0.3582], ["O", 0.985, 0.3775, 0.3844]]}, "run_times": ["r²SCAN and HSE06 on the channel's crystal in our DFT code (4 atoms): 11 s on 16 vCPUs (Intel Xeon).", "melt and quench of the insulator on the channel with PET-MAD, 10 runs (292 atoms): 1,254 to 6,199 s each on 16 vCPUs (AMD EPYC).", "r²SCAN relaxation of the stack in our DFT code, 10 runs (382 atoms): 748 to 1,547 s each on 16 vCPUs (Intel Xeon).", "melt, quench and vibrations of the glass with PET-MAD, on its energy's gradient, 6 runs (92 atoms): 2,412 to 2,816 s each on 4 vCPUs (AMD EPYC).", "r²SCAN relaxation of the glass in our DFT code, 6 runs (92 atoms): 139 to 816 s each on 16 vCPUs (AMD EPYC, Intel Xeon).", "levels of the glass in our DFT code, once with HSE06 and twice with dielectric-dependent PBE0, 6 runs (92 atoms): 208 to 724 s each on 16 vCPUs (AMD EPYC, Intel Xeon)."]}